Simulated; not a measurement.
{"formula": "LaAgAs", "space_group": "P6_3/mmc", "property": "optical response and colour of a metal", "method": {"name": "r²SCAN", "program": "dft", "known_error": "In our tests on 21 metals, its reflectance near 633 nm missed the measured one by 4 percentage points in the median, but by 19 to 28 in copper, TiN and AuAl₂, and in an earlier test by 38 in VN."}, "notes": ["The spectrum is that of independent particles, without local fields or spin–orbit coupling. The free electrons' damping isn't calculated, but taken as 0.1 eV. The transitions between bands are smeared by 0.1 eV, and their lifetimes, which would smooth peaks and dips, are left out.", "A reflectance is a flat surface's at normal incidence, and the colour is that of its mirror reflection in daylight. They and ε are means over polarisations. The film is free-standing and has that mean ε, and the sunlight is AM1.5G. The sphere is far smaller than the wavelength, and a value for a range is a mean over photon energy. The dip is the lowest clear local minimum from 390 to 750 nm, and its place is only rough.", "r²SCAN puts the filled d bands of Ag too high, so any transitions from them begin too low, in a true metal by some tenths of an eV. These are the figures of the magnetic order that is given, and can change much with that order. The plasma energy and colour can be far off if the moments are false. r²SCAN misplaces the f levels of La, so the transitions from or to them are unreliable.", "The lowest plasmon is taken as the first energy at which ε₁ rises through zero with an ε₂ under 2, or under 5 if that zero is sharp. The strongest peak of energy loss can lie far higher. Over 8 eV ε₁ often grazes zero, so the plasmon can be many eV wide, and another zero could have counted. Its energy hasn't been tested against measurement."], "caution": "The crystal's structure or ground state is in some doubt; see the notes after the results.", "values": {"unscreened_plasma_energy_of_free_electrons_eV": 3.12, "least_unscreened_plasma_energy_over_polarisations_eV": 2.53, "polarisation_of_plasmon_and_onset": "across c", "lowest_plasmon_eV": 12.63, "interband_onset_eV": null, "reflectance_percent": {"450 nm": 42, "550 nm": 45, "633 nm": 38, "650 nm": 37}, "permittivity_at_633_nm": {"ε1": 9.8, "ε2": 11}, "dip_in_reflectance": {"wavelength_nm": 670, "reflectance_percent": 37}, "interband_ε2": {"0.5 eV": 8.0, "0.75 eV": 4.3, "1 eV": 8.2, "1.25 eV": 11, "1.5 eV": 16, "2 eV": 11, "3 eV": 12, "5 eV": 9.6}, "colour_CIELAB": {"L*": 72, "a*": -5, "b*": 1, "C*": 5}, "sunlight_absorbed_by_an_opaque_piece_percent": 58, "daylight_through_a_10_nm_film_percent": 30, "width_of_hyperbolic_range_eV": 0.0, "absorption_of_a_small_sphere_in_water_um2_per_um3": {"400 to 700 nm": 13, "700 to 1350 nm": 5.5}, "mean_interband_ε2_from_800_to_2500_nm": 9.1}, "structure": {"cell": {"a": 4.439, "c": 8.413}, "sites": [["La", "2a", 0, 0, 0], ["Ag", "2c", "1/3", "2/3", 0.25], ["As", "2d", "1/3", "2/3", 0.75]], "relaxed_in": "r²SCAN", "starting_structure": "a guess, made by putting other elements into a known structure and scaling its cell"}, "ground_state": {"method": "r²SCAN", "program": "dft", "energy_above_hull_meV_per_atom": 305, "magnetic_order": "ferromagnetic", "kind_of_order_is_decided_in_this_method": false}, "notes_on_the_results": {"notes": ["The free electrons' plasma energy is 3.12 eV (3.4 across c and 2.5 along c). The plasmon is given for light polarised across c, where the crystal conducts best. That polarisation's ε₁ first rises through zero at 0.76 eV, but with an ε₂ of 7.3 that is too damped to count as a plasmon. The lowest zero that is sharp, or has little loss, is the plasmon at 12.63 eV.", "Up to 8 eV, the mean ε₂ of the transitions between bands has local peaks of 16 at 1.5 eV, 16 at 2.3 eV and 11 at 4.7 eV. For light polarised across c, the ε₂ of the transitions between bands is already over 1 at 0.3 eV, the lowest energy that is looked at, so no onset is given. A clear window, in which it stays under 1 just above the plasmon, is looked for only where the plasmon lies under 5 eV.", "At 633 nm, by axis, ε is 10 + 14i across c and 8.4 + 4.9i along c. Depending on the polarisation, it reflects 43% across c and 28% along c, a contrast of 15 points.", "Between 0.5 and 5 eV, a small sphere of it in water absorbs with its most prominent peak at 0.72 eV, where its cross-section for each volume is 9.3 μm² per μm³ and ε is −3.4 + 7.3i for the polarisation that absorbs most. By 5 eV that cross-section has risen further, to 56. The sphere's plasmon needs ε₁ near −3.5 and a small ε₂.", "From 7.56 eV to 8 eV, the highest that is looked at, ε₁ is negative for one polarisation and positive for another, and that is the widest of several such stretches. But to count as hyperbolic it has to be larger in size than ε₂ in both, and no such range is 0.05 eV wide. Within that stretch it comes nearest at 7.96 eV, where ε is −1.3 + 3.7i across c and 0.45 + 3.5i along c.", "The remaining notes are on the crystal's structure and ground state.", "The magnetic order is undecided, since the lowest states are too close to rank with confidence. DFT often gives a metal weak moments that the real one lacks, so this one's may not be real."]}, "run_times": {"this_property": ["r²SCAN single point with independent-particle optics (6 atoms, 726 k-points, 111 bands, k·p interpolation between the k-points, spin-polarised): 2.4 min on 4 vCPUs (AMD EPYC)."]}}